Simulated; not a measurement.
{"formula": "SrMgAu2Ga2", "space_group": "P-3m1", "property": "surface energy and work function", "of": {"face": "(1 0 -1 0)", "terminations": ["half a plane of SrMg, with AuGa at 1.29 Å beneath it as cut", "half a plane of SrMg, with AuGa at 1.29 Å beneath it as cut"]}, "method": {"name": "r²SCAN on a slab", "program": "dft", "known_error": "In our r²SCAN tests, work functions were 0.2 eV too low on average and up to 0.7 (37 faces of 16 crystals), and five elements' mean surface energies within 21% of measurement; compounds' are untested."}, "notes": ["The surface stress is rough: in our test on one face of a metal, it went from 0.8 to 1.9 N/m with the mesh and the thickness.", "The cut leaves half of one plane on each side, and a face that ends in a whole plane can have very different values.", "The cut breaks 9.0 Mg–Au (2.93 Å), 9.0 Mg–Ga (2.97 Å), 9.0 Sr–Au (3.47 Å), 9.0 Sr–Ga (3.42 Å), 6.0 Au–Ga (2.57 Å) and 3.0 Sr–Mg (3.74 Å) bonds per nm², for the two new faces together.", "The slab's two sides end in the same planes, but their atoms may lie differently, so its energy and stress are their means, and any pair of numbers has one for each.", "The slab is bare and stoichiometric. A learned potential (PET-OMat) chose its cut and starting positions, from which r²SCAN relaxed it, with its middle held. A reconstruction may have been missed, and no other thickness was tried.", "The values leave out spin–orbit coupling."], "values": {"mean_surface_energy_J_per_m2": 1.09, "work_function_eV": [3.16, 3.16], "mean_tensile_surface_stress_averaged_over_directions_N_per_m": 0.4, "outer_atoms_move_out_from_slab_middle_A": [{"Sr": -0.28, "Mg": -0.17}, {"Sr": -0.22, "Mg": -0.25}]}, "structure": {"cell": {"a": 4.456, "c": 7.474}, "sites": [["Sr", "1a", 0, 0, 0], ["Mg", "1b", 0, 0, 0.5], ["Au", "2d", "1/3", "2/3", 0.3125], ["Ga", "2d", "1/3", "2/3", 0.6993]], "relaxed_in": "r²SCAN", "starting_structure": "a calculated one from the Alexandria database", "slab": {"atoms": 48, "thickness_A": 15.4, "surface_cell": {"a": 4.46, "b": 14.95, "gamma": 90.0}}}, "ground_state": {"method": "r²SCAN", "program": "dft", "energy_above_hull_meV_per_atom": 0, "magnetic_order": "none"}, "notes_on_the_results": {"notes": ["Another cut of this face gives 1.1 J/m², as the mean of its two sides.", "Another cut of this face gives 1.13 J/m²."]}, "run_times": {"this_property": ["The learned potential PET-OMat, first guess at the structure, which DFT may not use (6 atoms): 10 s on 4 vCPUs (AMD EPYC).", "The learned potential PET-OMat, screening and relaxations of candidate slabs, 3 runs (at most 112 atoms): from 35 s (1 face) to 2.1 min (12 faces) on 16 vCPUs (Intel Xeon), summing to 3.3 min.", "r²SCAN relaxation in a fixed cell, 7 runs (cell with vacuum): from 13 s (12 atoms, 81 k-points, 5 steps) to 2.6 min (48 atoms, 27 k-points, 6 steps) on 16 vCPUs, summing to 9.9 min.", "r²SCAN single point, 4 runs: from 32 s (6 atoms, 1,521 k-points) to 2.0 min (6 atoms, 1,768 k-points) on 4 vCPUs (Intel Xeon), summing to 5.4 min.", "r²SCAN single point, 10 runs: from 28 s (12 atoms, 819 k-points) to 2.5 min (30 atoms, 91 k-points, cell with vacuum) on 16 vCPUs, summing to 14 min.", "Together these used 7.6 vCPU-hours.", "These runs were for 7 cuts of its faces together."]}}